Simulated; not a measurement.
{"formula": "Y2Mo4Ga3C3", "space_group": "C2/c", "property": "orbital make-up of the electronic states", "method": {"name": "r²SCAN, with Löwdin's projections of the states", "program": "our DFT code", "known_error": "In our tests on 61 crystals, our DFT code and VASP agreed within 0.05 eV on a centre and 1 point on a share nine times in ten, but another choice of orbitals often changes a share by 10 to 60% of itself, and typically moves a centre by 0.1 eV, or by 0.3 for an early metal's d and 0.7 for a metal's p."}, "notes": ["Our DFT code projects the states on free atoms' orbitals, made orthogonal by Löwdin's method, and our own script averages over energy, so counts and shares are approximate.", "A shell's centre is the mean energy of the middle 80% of its filled states, over all its element's atoms, and its marks are the means around their 10% and 90% points. Its count includes its share of the bonds, so a formally empty shell has one too.", "Energies are from the Fermi level, and states are counted down to −17 eV. A shell may have gaps between its marks, so its centre is a mean and needn't be a level. Weight in a distant band can pull a mark far out, and the centre too.", "Densities of states are of both spins, and are converged to about 5%, except beside narrow peaks and in dips. Those at the Fermi level are averaged over about 0.1 eV, so beside a steep edge they take in its tail.", "The rest of the states lies in shells that aren't named, such as most elements' outer s, or in no orbital, as between the atoms. Most metals' empty p shells aren't projected on, so their neighbours' counts and shares take in part of that weight.", "The d shell of Y is wide enough to take in part of the neighbours' states, so its weight in the filled states and at the Fermi level can be too high."], "structure": {"cell": {"a": 9.527, "b": 5.516, "c": 13.956, "beta": 103.99}, "sites": [["Y", "8f", 0.0379, 0.0804, 0.8811], ["Mo", "8f", 0.111, 0.4044, 0.0769], ["Mo", "8f", 0.2285, 0.4241, 0.4231], ["Ga", "4e", 0, 0.426, 0.25], ["Ga", "8f", 0.2454, 0.1568, 0.2517], ["C", "4c", 0.25, 0.25, 0], ["C", "8f", 0.0869, 0.2602, 0.4999]], "relaxed_in": "r²SCAN", "starting_structure": "a calculated one from the Open Quantum Materials Database"}, "values": {"filled_shells": {"Y 4d": {"electrons_per_atom": 2.1, "centre_eV": -2.92, "lower_mark_eV": null, "upper_mark_eV": -0.4}, "Mo 4d": {"electrons_per_atom": 5.1, "centre_eV": -3.21, "lower_mark_eV": null, "upper_mark_eV": -0.5}, "Ga 4s": {"electrons_per_atom": 1.0, "centre_eV": -6.95, "lower_mark_eV": -9.4, "upper_mark_eV": -3.4}, "Ga 4p": {"electrons_per_atom": 2.3, "centre_eV": -3.2, "lower_mark_eV": null, "upper_mark_eV": -0.9}, "C 2p": {"electrons_per_atom": 3.1, "centre_eV": -4.6, "lower_mark_eV": -5.8, "upper_mark_eV": -2.6}}, "states_at_the_fermi_level_per_eV_per_atom": 0.42, "mean_states_per_eV_per_atom_in_ranges_from_the_fermi_level": {"−1.5 to 0 eV": 0.47, "−0.3 to 0 eV": 0.56, "0 to 0.3 eV": 0.48, "0 to 1.5 eV": 0.44}, "shares_at_the_fermi_level_percent": {"Mo 4d": 64, "Y 4d": 15, "Ga 4p": 11, "C 2p": 5, "Ga 4s": 1, "the rest": 4}, "states_at_the_fermi_level_per_eV_per_atom_of_its_element": {"Y 4d": 0.37, "Mo 4d": 0.8, "Ga 4s": 0.02, "Ga 4p": 0.18, "C 2p": 0.078}}, "ground_state": {"method": "r²SCAN", "program": "our DFT code", "energy_above_hull_meV_per_atom": 0, "magnetic_order": "none"}, "notes_on_the_results": {"notes": ["Part of Y 4d lies far down, among the s bands, which pull its lower mark down to −8.7 eV, so that isn't given as a value.", "Part of Mo 4d lies far down, among the s bands, which pull its lower mark down to −7.3 eV, so that isn't given as a value.", "Part of Ga 4p lies far down, among the s bands, which pull its lower mark down to −7.6 eV, so that isn't given as a value.", "Within 1.5 eV of the Fermi level the density of states, per eV and atom and averaged over about 0.1 eV, is highest (0.66) at −0.25 eV. It stays above half of that from −0.68 to +0.93 eV. Within 1.5 eV of the Fermi level it is lowest (0.28) at −0.80 eV."]}, "run_times": {"this_property": ["Our DFT code, r²SCAN single point with density of states (24 atoms, 8×8×8 k-mesh, 14×14×14 k-mesh for the density of states): 11 min on 16 vCPUs (Intel Xeon)."]}}